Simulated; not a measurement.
{"subject": "A step of wet etching: the Si–O bond of Si(OH)₂F–OSiH₃, attacked in water by water, with 4 further water molecules", "context": "The cluster is a free molecule that stands for one site of SiO₂, with no lattice to hold it. The etchant is met in rinses and every aqueous bath. Clusters and etchants are crossed systematically, so this needn't be a workable etch, and one step's rate isn't a film's etch rate.", "cluster_smiles": "O[Si:1](O)(F)[O:2][SiH3]", "etchant_smiles": "[OH2:3]", "numbered_atoms": "1 is the centre, 2 leaves it, and 3 or an atom like it attacks. Protons on N, O, S and halogens are free to move, so the names are of the starting forms.", "total_charge": 0, "method": {"search": "A learned potential (OrbMol-v2), with a correction for the solvent that we fitted to DFT, searched at random for the complexes, intermediates and saddles, with protons passing directly or by way of the other molecules. It kept only paths on which the named etchant breaks the named bond, though a water may bind the centre too, and which leave the cluster's other bonds whole. So an attack by another of the molecules, on another bond or on a capping group may be faster. Most of that search ran on a quicker network that we taught to copy the potential, which then refined the lowest. All structures are closed shells, so no path by way of radicals, or of the solid's own electrons and holes, was searched.", "structures_and_vibrations": "B3LYP-D4 in PySCF, in a C-PCM continuum of water with SMD's radii (but at least 2 Å for metals), then converged the lowest candidates, followed each saddle downhill to both its ends by relaxations in short steps, and gave the vibrations, by differences of its forces. Its basis is def2-SVP on H to F, and def2-TZVP on heavier atoms without the main groups' f functions, with diffuse functions on N, chalcogens and halogens. Every structure, vibration and energy here is from DFT or beyond. ", "energies": "Final energies are single points by PySCF, in the def2-TZVPD basis with density fitting, in SMD's continuum of water at 25 °C, with SMD18's radii for Br and I and at least 2 Å for each metal. Elements past Kr have def2's scalar-relativistic core potentials, and there is no other relativity, no spin–orbit coupling and no counterpoise correction. The second continuum is C-PCM, with 1.2 times the van der Waals radii (1.32 Å for H, and at least 2.4 Å for metals) and no surface tensions. The values in a vacuum are on the same structures. There most ions with two or more negative charges don't bind their last electrons, which only the basis holds in. CCSD(T) is a composite estimate of its basis limit in a vacuum, with ωB97M-V's solvation energy added: Hartree–Fock in quadruple zeta, MP2's correlation extrapolated from triple and quadruple zeta (both by PySCF), and Psi4's DLPNO-CCSD(T) less its local MP2 in triple zeta, with its normal cut-offs, but for a tight one on pairs and looser ones on triples. The bases are jun-cc-pV(n+d)Z for H, B to F and Al to Cl, cc-pwCVnZ for the d block, and aug-cc-pwCVnZ less its highest diffuse shell for the heavier p block, with core potentials from Cu on. The d block's outer cores and the heavier p block's d shells are correlated, and other cores are frozen. On 14 small reactions of ours, the local approximation was 0.014 eV (0.6% of their mean size) from canonical CCSD(T) on average, and at most 0.04 eV (3%), and bound every complex a little too weakly.", "charges_and_bond_orders": "Charges, Wiberg's bond orders (both in intrinsic atomic orbitals) and frontier levels are ωB97M-V's in SMD. Atoms are numbered by their lines in that point's own structure, and angles are in degrees.", "free_energies": "A free energy adds to each method's energy the zero-point and thermal terms of a rigid rotor and harmonic oscillator, with Grimme's free-rotor entropy for soft modes, at 1 mol/L. Each state is the lowest arrangement that was found for it, with no symmetry number or entropy of conformers, so values are for one bond. Changes of conformer and of hydrogen bonds, the moves of protons away from an intermediate's centre or within the reactants' and products' complexes, and a metal's uptake of water are all taken to be fast.", "barriers_and_rates": "The barrier is the largest rise in free energy along the path, from the separate reactants, their complex, or any intermediate that is reached before that rise's top. B3LYP-D4, with estimated thermal terms, judges which minima off the path are so reached. But where such a minimum seemed deep enough to raise the barrier, and its way in lay within about 30 kJ/mol of that top, ωB97M-V at 25 °C settles it for all methods. Every method's barrier is along the path that is lowest by ωB97M-V, which needn't be its own lowest. Rates are Eyring's, with no tunnelling or recrossing. The continuum is that of pure water at 25 °C at every temperature, which is a rough stand-in for a hot or concentrated bath, and its own entropy is counted in the energy. Bringing molecules together costs a gas's entropy here, so a barrier from the separate reactants probably grows too fast with temperature, by roughly 15 kJ/mol in 100 K, and these rates give no reliable activation energy."}, "known_errors": "These calculations missed their check against measurements, in every method. On 31 measured rates of molecules in water, ωB97M-V's barriers are 13 kJ/mol (17%) off on average, which is over a hundredfold in rate. It orders 49 of 53 clearly different pairs of molecules' rates rightly, but its differences are about as far off as the measured ones are large. Against 19 etch rates of Si, Ge and their compounds, each taken as one site's barrier, it's 27 kJ/mol (30%) off, and orders only 16 of 21 clear pairs rightly, so it doesn't predict selectivities. Its 22 activation energies are 30 kJ/mol (51%) too low on average. No molecule tested an oxidation, fluoride's attack on Si, or any bond of Si or Ge but Si–O, and nothing tested HfO₂, ZrO₂, a low-k film or any III–V compound but AlN. For Si–O bonds, ωB97M-V's barriers are 13 kJ/mol (19%) too high on average for four methylsiloxanes with H₃O⁺ and OH⁻, but 30 (30%) too low against six etch rates of silica. In our own tests, three new searches in place of the one, with an earlier and less thorough way of following them up, moved 102 barriers by 4 kJ/mol (6%) on average, 13 of them by over 10, and by at most 26. Converging and vibrating the structures again in a triple-zeta basis on every atom moved 21 smaller cases' barriers by 1.2 kJ/mol (1.4%) on average, and by at most 4. The forces leave out the grid's response. Adding it, on a finer grid, moved 34 structures' free energies by 0.3 kJ/mol on average (0.4% of a typical barrier), and by at most 3.", "separate_reactants": {"about": "The zero of every level is the cluster alone at 1 mol/L, and the etchant together with its waters at 11.1 mol/L, which is pure water's 55.3 shared among such clusters, each in the continuum.", "cluster": {"centre": "Si2", "centre's_charge": 2.03, "centre's_neighbours": [{"atoms": "Si2–O5", "group": "O(Si), which leaves", "length_ang": 1.601, "bond_order": 0.75, "charge": -1.02, "hydrogen_bonds_accepted": 0}, {"atoms": "Si2–O1", "group": "OH", "length_ang": 1.622, "bond_order": 0.77, "charge": -0.91, "hydrogen_bonds_accepted": 0, "angle_from_the_leaving_atom": 113}, {"atoms": "Si2–O3", "group": "OH", "length_ang": 1.62, "bond_order": 0.77, "charge": -0.91, "hydrogen_bonds_accepted": 0, "angle_from_the_leaving_atom": 109}, {"atoms": "Si2–F4", "group": "F", "length_ang": 1.611, "bond_order": 0.62, "charge": -0.59, "hydrogen_bonds_accepted": 0, "angle_from_the_leaving_atom": 107}], "highest_filled_eV": -11.373, "lowest_empty_eV": 0.613, "imaginary_modes_counted_as_real_per_cm": ["38i"]}, "etchant_with_its_waters": {"molecules": "5 H₂O", "highest_filled_eV": -11.423, "imaginary_modes_counted_as_real_per_cm": ["6i"]}}, "mechanism": "associative: the centre takes a new group, and the bond breaks afterwards", "lowest_path_found": [{"point": "the reactants' complex", "molecules": "Si₂H₅O₃F + 5 H₂O", "free_energy_at_25_C_kJ_per_mol": {"ωB97M-V": 10.4, "PBE0-D3(BJ)": 3.8, "r²SCAN-D4": 2.2, "LC-ωPBE-D3(BJ)": 10.1, "ωB97M-V in C-PCM": 10.6}, "energy_without_thermal_terms_by_ωB97M-V_kJ_per_mol": -48.3, "centre": "Si2", "centre's_charge": 2.0, "centre's_neighbours": [{"atoms": "Si2–O5", "group": "O(Si), which leaves", "length_ang": 1.612, "bond_order": 0.74, "charge": -1.02, "hydrogen_bonds_accepted": 0}, {"atoms": "Si2–O1", "group": "OH", "length_ang": 1.615, "bond_order": 0.8, "charge": -0.94, "hydrogen_bonds_accepted": 0, "angle_from_the_leaving_atom": 114}, {"atoms": "Si2–O3", "group": "OH", "length_ang": 1.62, "bond_order": 0.77, "charge": -0.92, "hydrogen_bonds_accepted": 1, "angle_from_the_leaving_atom": 107}, {"atoms": "Si2–F4", "group": "F", "length_ang": 1.61, "bond_order": 0.62, "charge": -0.59, "hydrogen_bonds_accepted": 0, "angle_from_the_leaving_atom": 106}]}, {"point": "saddle 1", "what": "Between the two ends of its descents, Si2–O7 forms.", "unstable_mode_per_cm": "85i", "that_mode_mostly_changes": ["Si2–O7"], "free_energy_at_25_C_kJ_per_mol": {"ωB97M-V": 40.1, "PBE0-D3(BJ)": 43.8, "r²SCAN-D4": 36.1, "LC-ωPBE-D3(BJ)": 44.6, "ωB97M-V in C-PCM": 45.7}, "energy_without_thermal_terms_by_ωB97M-V_kJ_per_mol": -27.6, "centre": "Si2", "centre's_charge": 1.94, "centre's_neighbours": [{"atoms": "Si2–O5", "group": "O(Si), which leaves", "length_ang": 1.637, "bond_order": 0.7, "charge": -1.02, "hydrogen_bonds_accepted": 0}, {"atoms": "Si2–O1", "group": "OH", "length_ang": 1.646, "bond_order": 0.75, "charge": -0.91, "hydrogen_bonds_accepted": 0, "angle_from_the_leaving_atom": 119}, {"atoms": "Si2–O3", "group": "OH", "length_ang": 1.639, "bond_order": 0.75, "charge": -0.9, "hydrogen_bonds_accepted": 1, "angle_from_the_leaving_atom": 117}, {"atoms": "Si2–F4", "group": "F", "length_ang": 1.658, "bond_order": 0.54, "charge": -0.62, "hydrogen_bonds_accepted": 0, "angle_from_the_leaving_atom": 98}, {"atoms": "Si2–O7", "group": "OH₂", "length_ang": 2.187, "bond_order": 0.25, "charge": -0.73, "hydrogen_bonds_accepted": 0, "angle_from_the_leaving_atom": 82}]}, {"point": "intermediate 1", "what": "an adduct", "molecules": "Si₂H₇O₄F + 4 H₂O", "free_energy_at_25_C_kJ_per_mol": {"ωB97M-V": 30.7, "PBE0-D3(BJ)": 31.6, "r²SCAN-D4": 24.2, "LC-ωPBE-D3(BJ)": 31.3, "ωB97M-V in C-PCM": 37.2}, "energy_without_thermal_terms_by_ωB97M-V_kJ_per_mol": -37.8, "centre": "Si2", "centre's_charge": 1.92, "centre's_neighbours": [{"atoms": "Si2–O5", "group": "O(Si), which leaves", "length_ang": 1.653, "bond_order": 0.68, "charge": -1.03, "hydrogen_bonds_accepted": 0}, {"atoms": "Si2–O1", "group": "OH", "length_ang": 1.661, "bond_order": 0.73, "charge": -0.91, "hydrogen_bonds_accepted": 0, "angle_from_the_leaving_atom": 123}, {"atoms": "Si2–O3", "group": "OH", "length_ang": 1.688, "bond_order": 0.66, "charge": -0.86, "hydrogen_bonds_accepted": 2, "angle_from_the_leaving_atom": 116}, {"atoms": "Si2–F4", "group": "F", "length_ang": 1.716, "bond_order": 0.5, "charge": -0.64, "hydrogen_bonds_accepted": 0, "angle_from_the_leaving_atom": 93}, {"atoms": "Si2–O7", "group": "OH₂", "length_ang": 1.845, "bond_order": 0.43, "charge": -0.72, "hydrogen_bonds_accepted": 0, "angle_from_the_leaving_atom": 87}], "imaginary_modes_counted_as_real_per_cm": ["10i"]}, {"point": "saddle 2", "what": "Between the two ends of its descents, H18 moves from O3 to O10.", "unstable_mode_per_cm": "477i", "that_mode_mostly_changes": ["O3–H18", "O10–H18"], "free_energy_at_25_C_kJ_per_mol": {"ωB97M-V": 41.7, "PBE0-D3(BJ)": 37.6, "r²SCAN-D4": 28.2, "LC-ωPBE-D3(BJ)": 40.0, "ωB97M-V in C-PCM": 46.1}, "energy_without_thermal_terms_by_ωB97M-V_kJ_per_mol": -21.7, "note": "By ωB97M-V, with the thermal terms, it lies under a neighbouring minimum, and so is no barrier from that side.", "centre": "Si2", "centre's_charge": 1.92, "centre's_neighbours": [{"atoms": "Si2–O5", "group": "O(Si), which leaves", "length_ang": 1.663, "bond_order": 0.68, "charge": -1.03, "hydrogen_bonds_accepted": 0}, {"atoms": "Si2–O1", "group": "OH", "length_ang": 1.676, "bond_order": 0.69, "charge": -0.88, "hydrogen_bonds_accepted": 1, "angle_from_the_leaving_atom": 122}, {"atoms": "Si2–O3", "group": "OH", "length_ang": 1.798, "bond_order": 0.48, "charge": -0.79, "hydrogen_bonds_accepted": 1, "angle_from_the_leaving_atom": 90}, {"atoms": "Si2–F4", "group": "F", "length_ang": 1.734, "bond_order": 0.48, "charge": -0.64, "hydrogen_bonds_accepted": 0, "angle_from_the_leaving_atom": 91}, {"atoms": "Si2–O7", "group": "OH", "length_ang": 1.683, "bond_order": 0.68, "charge": -0.88, "hydrogen_bonds_accepted": 1, "angle_from_the_leaving_atom": 118}], "other_changing_bonds": [{"atoms": "O3–H18", "length_ang": 1.238, "bond_order": 0.39}, {"atoms": "O10–H18", "length_ang": 1.179, "bond_order": 0.45}]}, {"point": "intermediate 2", "what": "an adduct", "molecules": "Si₂H₆O₄F⁻ + H₃O⁺ + 3 H₂O", "free_energy_at_25_C_kJ_per_mol": {"ωB97M-V": 49.8, "PBE0-D3(BJ)": 46.5, "r²SCAN-D4": 37.8, "LC-ωPBE-D3(BJ)": 48.5, "ωB97M-V in C-PCM": 58.1}, "energy_without_thermal_terms_by_ωB97M-V_kJ_per_mol": -23.0, "centre": "Si2", "centre's_charge": 1.91, "centre's_neighbours": [{"atoms": "Si2–O5", "group": "O(Si), which leaves", "length_ang": 1.765, "bond_order": 0.51, "charge": -0.99, "hydrogen_bonds_accepted": 1}, {"atoms": "Si2–O1", "group": "OH", "length_ang": 1.685, "bond_order": 0.67, "charge": -0.88, "hydrogen_bonds_accepted": 1, "angle_from_the_leaving_atom": 90}, {"atoms": "Si2–O3", "group": "OH", "length_ang": 1.675, "bond_order": 0.7, "charge": -0.91, "hydrogen_bonds_accepted": 0, "angle_from_the_leaving_atom": 90}, {"atoms": "Si2–F4", "group": "F", "length_ang": 1.746, "bond_order": 0.48, "charge": -0.66, "hydrogen_bonds_accepted": 0, "angle_from_the_leaving_atom": 180}, {"atoms": "Si2–O9", "group": "OH", "length_ang": 1.689, "bond_order": 0.67, "charge": -0.88, "hydrogen_bonds_accepted": 1, "angle_from_the_leaving_atom": 91}], "imaginary_modes_counted_as_real_per_cm": ["2i"]}, {"point": "saddle 3", "what": "Between the two ends of its descents, H24 moves from O10 to O5.", "unstable_mode_per_cm": "416i", "that_mode_mostly_changes": ["O10–H24", "O5–H24"], "free_energy_at_25_C_kJ_per_mol": {"ωB97M-V": 55.4, "PBE0-D3(BJ)": 54.3, "r²SCAN-D4": 44.7, "LC-ωPBE-D3(BJ)": 56.1, "ωB97M-V in C-PCM": 63.0}, "energy_without_thermal_terms_by_ωB97M-V_kJ_per_mol": -13.0, "centre": "Si2", "centre's_charge": 1.92, "centre's_neighbours": [{"atoms": "Si2–O5", "group": "OH(Si), which leaves", "length_ang": 1.866, "bond_order": 0.41, "charge": -0.9, "hydrogen_bonds_accepted": 0}, {"atoms": "Si2–O1", "group": "OH", "length_ang": 1.657, "bond_order": 0.73, "charge": -0.92, "hydrogen_bonds_accepted": 0, "angle_from_the_leaving_atom": 92}, {"atoms": "Si2–O3", "group": "OH", "length_ang": 1.669, "bond_order": 0.7, "charge": -0.9, "hydrogen_bonds_accepted": 0, "angle_from_the_leaving_atom": 85}, {"atoms": "Si2–F4", "group": "F", "length_ang": 1.706, "bond_order": 0.51, "charge": -0.65, "hydrogen_bonds_accepted": 0, "angle_from_the_leaving_atom": 177}, {"atoms": "Si2–O9", "group": "OH", "length_ang": 1.684, "bond_order": 0.67, "charge": -0.89, "hydrogen_bonds_accepted": 1, "angle_from_the_leaving_atom": 88}], "other_changing_bonds": [{"atoms": "O5–H24", "length_ang": 1.163, "bond_order": 0.46}, {"atoms": "O10–H24", "length_ang": 1.258, "bond_order": 0.37}]}, {"point": "intermediate 3", "what": "an adduct", "molecules": "Si₂H₇O₄F + 4 H₂O", "free_energy_at_25_C_kJ_per_mol": {"ωB97M-V": 51.2, "PBE0-D3(BJ)": 50.8, "r²SCAN-D4": 42.5, "LC-ωPBE-D3(BJ)": 50.8, "ωB97M-V in C-PCM": 55.7}, "energy_without_thermal_terms_by_ωB97M-V_kJ_per_mol": -14.2, "centre": "Si2", "centre's_charge": 1.92, "centre's_neighbours": [{"atoms": "Si2–O5", "group": "OH(Si), which leaves", "length_ang": 1.884, "bond_order": 0.4, "charge": -0.88, "hydrogen_bonds_accepted": 0}, {"atoms": "Si2–O1", "group": "OH", "length_ang": 1.672, "bond_order": 0.69, "charge": -0.9, "hydrogen_bonds_accepted": 1, "angle_from_the_leaving_atom": 90}, {"atoms": "Si2–O3", "group": "OH", "length_ang": 1.673, "bond_order": 0.69, "charge": -0.88, "hydrogen_bonds_accepted": 1, "angle_from_the_leaving_atom": 86}, {"atoms": "Si2–F4", "group": "F", "length_ang": 1.692, "bond_order": 0.52, "charge": -0.64, "hydrogen_bonds_accepted": 0, "angle_from_the_leaving_atom": 179}, {"atoms": "Si2–O9", "group": "OH", "length_ang": 1.66, "bond_order": 0.71, "charge": -0.9, "hydrogen_bonds_accepted": 0, "angle_from_the_leaving_atom": 85}], "imaginary_modes_counted_as_real_per_cm": ["92i"]}, {"point": "saddle 4", "what": "Between the two ends of its descents, Si2–O5 breaks.", "unstable_mode_per_cm": "112i", "that_mode_mostly_changes": ["Si2–O5"], "free_energy_at_25_C_kJ_per_mol": {"ωB97M-V": 52.7, "PBE0-D3(BJ)": 56.4, "r²SCAN-D4": 49.1, "LC-ωPBE-D3(BJ)": 56.5, "ωB97M-V in C-PCM": 56.7}, "energy_without_thermal_terms_by_ωB97M-V_kJ_per_mol": -15.8, "centre": "Si2", "centre's_charge": 1.94, "centre's_neighbours": [{"atoms": "Si2–O5", "group": "OH(Si), which leaves", "length_ang": 2.182, "bond_order": 0.23, "charge": -0.86, "hydrogen_bonds_accepted": 0}, {"atoms": "Si2–O1", "group": "OH", "length_ang": 1.647, "bond_order": 0.74, "charge": -0.91, "hydrogen_bonds_accepted": 0, "angle_from_the_leaving_atom": 84}, {"atoms": "Si2–O3", "group": "OH", "length_ang": 1.65, "bond_order": 0.72, "charge": -0.9, "hydrogen_bonds_accepted": 0, "angle_from_the_leaving_atom": 79}, {"atoms": "Si2–F4", "group": "F", "length_ang": 1.653, "bond_order": 0.56, "charge": -0.62, "hydrogen_bonds_accepted": 0, "angle_from_the_leaving_atom": 177}, {"atoms": "Si2–O8", "group": "OH", "length_ang": 1.64, "bond_order": 0.74, "charge": -0.9, "hydrogen_bonds_accepted": 1, "angle_from_the_leaving_atom": 87}]}, {"point": "the products' complex", "molecules": "SiH₃O₃F + SiH₄O + 4 H₂O", "free_energy_at_25_C_kJ_per_mol": {"ωB97M-V": 26.9, "PBE0-D3(BJ)": 21.2, "r²SCAN-D4": 16.8, "LC-ωPBE-D3(BJ)": 30.0, "ωB97M-V in C-PCM": 29.9}, "energy_without_thermal_terms_by_ωB97M-V_kJ_per_mol": -37.6, "centre": "Si2", "centre's_charge": 2.0, "centre's_neighbours": [{"atoms": "Si2–O5", "group": "OH(Si), which leaves", "length_ang": 3.596, "bond_order": 0, "charge": -0.9, "hydrogen_bonds_accepted": 1}, {"atoms": "Si2–O1", "group": "OH", "length_ang": 1.625, "bond_order": 0.77, "charge": -0.94, "hydrogen_bonds_accepted": 0}, {"atoms": "Si2–O3", "group": "OH", "length_ang": 1.622, "bond_order": 0.78, "charge": -0.94, "hydrogen_bonds_accepted": 0}, {"atoms": "Si2–F4", "group": "F", "length_ang": 1.606, "bond_order": 0.62, "charge": -0.59, "hydrogen_bonds_accepted": 0}, {"atoms": "Si2–O8", "group": "OH", "length_ang": 1.628, "bond_order": 0.75, "charge": -0.92, "hydrogen_bonds_accepted": 1}]}], "barrier": {"at_25_C_kJ_per_mol": {"ωB97M-V": 55.4, "PBE0-D3(BJ)": 56.4, "r²SCAN-D4": 49.1, "LC-ωPBE-D3(BJ)": 56.5, "ωB97M-V in C-PCM": 63.0}, "range_over_the_methods_kJ_per_mol": 13.9, "that_range_as_percent_of_ωB97M-V's_barrier": 25, "by_ωB97M-V_it_runs": "from the separate reactants to saddle 3", "its_parts_by_ωB97M-V_kJ_per_mol": {"energy_in_a_vacuum": -9.9, "the_continuum": -3.0, "zero_point_energy": 9.5, "thermal_enthalpy": -7.4, "minus_T_times_entropy": 66.3}, "the_same_rise_by_the_structures'_B3LYP-D4_kJ_per_mol": 60.6}, "rates": [{"celsius": 25, "barrier_by_ωB97M-V_kJ_per_mol": 55.4, "log10_of_the_rate_per_second_in_pure_water": {"ωB97M-V": 3.1, "PBE0-D3(BJ)": 2.9, "r²SCAN-D4": 4.2, "LC-ωPBE-D3(BJ)": 2.9, "ωB97M-V in C-PCM": 1.8}}, {"celsius": 80, "barrier_by_ωB97M-V_kJ_per_mol": 67.3, "log10_of_the_rate_per_second_in_pure_water": {"ωB97M-V": 2.9, "PBE0-D3(BJ)": 2.9, "r²SCAN-D4": 4.0, "LC-ωPBE-D3(BJ)": 2.8, "ωB97M-V in C-PCM": 1.8}}, {"celsius": 160, "barrier_by_ωB97M-V_kJ_per_mol": 84.7, "log10_of_the_rate_per_second_in_pure_water": {"ωB97M-V": 2.7, "PBE0-D3(BJ)": 2.9, "r²SCAN-D4": 3.8, "LC-ωPBE-D3(BJ)": 2.6, "ωB97M-V in C-PCM": 1.8}}], "another_path": {"mechanism": "associative: the centre takes a new group, and the bond breaks afterwards", "points": ["the reactants' complex", "saddle 1", "intermediate 1", "saddle 2", "intermediate 2", {"point": "saddle 5", "what": "Between the two ends of its descents, Si2–O5 breaks and H24 moves from O10 to O5.", "unstable_mode_per_cm": "59i", "that_mode_mostly_changes": ["Si2–O5"], "free_energy_at_25_C_kJ_per_mol": {"ωB97M-V": 56.7, "PBE0-D3(BJ)": 60.4, "r²SCAN-D4": 54.1, "LC-ωPBE-D3(BJ)": 61.6, "ωB97M-V in C-PCM": 59.3}, "energy_without_thermal_terms_by_ωB97M-V_kJ_per_mol": -3.6, "centre": "Si2", "centre's_charge": 1.98, "centre's_neighbours": [{"atoms": "Si2–O5", "group": "OH(Si), which leaves", "length_ang": 2.39, "bond_order": 0.16, "charge": -0.89, "hydrogen_bonds_accepted": 0}, {"atoms": "Si2–O1", "group": "OH", "length_ang": 1.641, "bond_order": 0.73, "charge": -0.88, "hydrogen_bonds_accepted": 1, "angle_from_the_leaving_atom": 79}, {"atoms": "Si2–O3", "group": "OH", "length_ang": 1.633, "bond_order": 0.75, "charge": -0.89, "hydrogen_bonds_accepted": 0, "angle_from_the_leaving_atom": 78}, {"atoms": "Si2–F4", "group": "F", "length_ang": 1.634, "bond_order": 0.59, "charge": -0.61, "hydrogen_bonds_accepted": 0, "angle_from_the_leaving_atom": 177}, {"atoms": "Si2–O9", "group": "OH", "length_ang": 1.644, "bond_order": 0.72, "charge": -0.88, "hydrogen_bonds_accepted": 1, "angle_from_the_leaving_atom": 81}]}, "the products' complex"], "barrier_at_25_C_kJ_per_mol": {"ωB97M-V": 56.7, "PBE0-D3(BJ)": 60.4, "r²SCAN-D4": 54.1, "LC-ωPBE-D3(BJ)": 61.6, "ωB97M-V in C-PCM": 59.3}}, "net_reaction": {"about": "That bond's reaction with the neutral reagent, between separate molecules in the continuum with no explicit water, each at 1 mol/L but for water, which is pure. Against eight measured equilibria, ωB97M-V's net reactions are 28 kJ/mol (109%) too favourable for the four in which HF replaces a borate's OH, and 6 (47%) off on average for the rest.", "smiles": "O + O[Si](O)(F)O[SiH3] >> O[SiH3] + O[Si](O)(O)F", "free_energy_at_25_C_kJ_per_mol": {"ωB97M-V": 3.5, "PBE0-D3(BJ)": 3.8, "r²SCAN-D4": 2.5, "LC-ωPBE-D3(BJ)": 5.3, "CCSD(T)": 6.0, "ωB97M-V in C-PCM": 4.3}, "energy_without_thermal_terms_by_ωB97M-V_kJ_per_mol": 18.3}, "other_saddles_or_held_points": {"about": "These are the structures' own B3LYP-D4 energies, with no thermal terms, above the reactants' complex. None is on the paths above.", "list": [{"between": ["intermediate 3", "intermediate 1"], "is_a_saddle": true, "energy_kJ_per_mol": 84.3, "changing_bonds_ang": ["O–H 1.34", "O–H 1.60", "O–H 1.11"]}]}, "starts_in_the_search": 10714, "series": ["Si–OSiH₃, with OH or F on the centre, in which what changes is the number of F groups on the centre", "Si(OH)₂F–OSiH₃ with each etchant"], "structures_ang": {"the separate cluster": ["O -0.941 -0.602 2.108", "Si -0.196 0.343 1.020", "O 1.367 0.497 1.417", "F -0.907 1.789 1.046", "O -0.298 -0.211 -0.478", "Si 0.208 -0.415 -2.037", "H -1.900 -0.738 2.070", "H 1.624 0.772 2.311", "H -0.472 0.583 -2.893", "H -0.159 -1.785 -2.459", "H 1.676 -0.231 -2.105"], "the reactants' complex": ["O -1.758 -0.545 -1.076", "Si -0.970 -1.705 -0.276", "O 0.637 -1.694 -0.485", "F -1.573 -3.079 -0.861", "O -1.250 -1.727 1.312", "Si -1.780 -1.027 2.706", "O -0.812 1.903 -0.712", "O 0.980 1.729 -2.794", "O 2.051 -0.401 1.510", "O 1.611 -0.906 -2.770", "O 0.435 1.794 1.654", "H -1.458 0.401 -0.954", "H 1.030 -1.415 -1.373", "H -2.724 -1.961 3.363", "H -2.464 0.250 2.398", "H -0.619 -0.783 3.591", "H -0.352 1.916 0.175", "H -1.456 2.628 -0.694", "H 0.514 1.982 -3.605", "H 1.046 1.013 1.641", "H 1.994 -0.941 2.314", "H 1.597 -0.931 0.815", "H 1.417 0.068 -2.817", "H 2.577 -0.981 -2.810", "H 1.006 2.560 1.817", "H 0.321 1.854 -2.069"], "saddle 1": ["O 0.645 0.643 -1.822", "Si -0.765 0.217 -1.087", "O -0.771 -0.931 0.082", "F -1.236 -0.804 -2.306", "O -2.035 1.249 -1.138", "Si -3.483 1.391 -1.913", "O -0.085 1.638 0.430", "O 1.230 -2.831 -0.128", "O 3.225 -0.993 0.235", "O -0.339 -0.566 2.716", "O 1.952 0.697 1.900", "H 1.169 1.333 -1.394", "H -0.643 -0.719 1.045", "H -3.279 1.547 -3.373", "H -4.153 2.596 -1.375", "H -4.327 0.198 -1.659", "H -0.790 1.922 1.033", "H 0.683 1.364 1.002", "H 2.541 -1.685 0.045", "H 0.450 -2.229 -0.107", "H 3.385 -0.558 -0.617", "H 1.203 -3.251 -1.001", "H -0.204 -1.431 3.132", "H 0.560 -0.171 2.637", "H 2.582 1.272 2.359", "H 2.486 0.101 1.304"], "intermediate 1": ["O -1.354 1.374 1.909", "Si -1.141 0.498 0.514", "O -0.510 -1.066 0.572", "F -2.747 -0.105 0.554", "O -1.327 1.159 -0.990", "Si -2.423 1.037 -2.212", "O 0.579 1.166 0.506", "O 2.148 0.690 2.535", "O 1.042 -1.863 -1.626", "O 1.631 -1.940 2.104", "O 2.038 0.664 -1.596", "H -2.226 1.259 2.313", "H -1.197 -1.747 0.646", "H -1.860 1.763 -3.376", "H -2.646 -0.381 -2.584", "H -3.718 1.655 -1.836", "H 1.165 1.023 1.319", "H 1.140 1.007 -0.321", "H 1.784 0.964 3.391", "H 2.063 -0.298 2.513", "H 0.447 -2.080 -2.361", "H 0.449 -1.656 -0.870", "H 2.283 -2.353 1.519", "H 0.883 -1.684 1.516", "H 1.766 1.179 -2.371", "H 1.729 -0.262 -1.768"], "saddle 2": ["O 0.353 0.367 -1.317", "Si 1.066 -0.604 -0.151", "O -0.564 -0.755 0.591", "F 2.610 -0.421 -0.920", "O 1.140 -2.258 -0.304", "Si 2.264 -3.323 -0.864", "O 1.663 0.093 1.260", "O -3.150 2.212 -0.383", "O 0.443 2.323 2.323", "O -1.775 1.097 1.563", "O -2.175 0.557 -2.296", "H 0.978 0.720 -1.967", "H -0.657 -1.518 1.181", "H 2.525 -3.125 -2.311", "H 1.707 -4.683 -0.661", "H 3.540 -3.211 -0.115", "H 2.609 0.296 1.207", "H -1.197 0.193 1.074", "H -2.844 1.645 -1.141", "H -2.876 3.114 -0.609", "H 0.581 2.356 3.282", "H 0.960 1.541 2.009", "H -1.045 1.695 1.900", "H -2.283 1.588 0.843", "H -1.265 0.409 -1.936", "H -2.608 -0.310 -2.259"], "intermediate 2": ["O 1.002 0.481 1.344", "Si 0.517 -1.132 1.306", "O 1.607 -2.362 0.982", "F 0.852 -1.271 3.015", "O 0.186 -0.981 -0.421", "Si 0.948 -1.692 -1.701", "O -3.014 0.386 1.011", "O 1.944 1.947 -0.722", "O -1.109 -1.478 1.604", "O -1.629 0.680 -1.121", "O -0.459 2.926 -1.389", "H 1.281 0.785 2.220", "H 2.049 -2.722 1.764", "H 0.721 -3.157 -1.747", "H 2.405 -1.419 -1.715", "H 0.347 -1.089 -2.918", "H -3.876 -0.035 0.870", "H -2.273 0.674 -0.325", "H 1.649 1.393 0.047", "H 2.589 2.570 -0.356", "H -2.404 -0.342 1.298", "H -1.270 -1.680 2.538", "H -1.200 1.615 -1.228", "H -0.882 0.023 -0.853", "H -0.463 3.220 -2.313", "H 0.483 2.663 -1.191"], "saddle 3": ["O 1.725 0.361 0.423", "Si 1.117 -1.114 0.874", "O 1.853 -2.541 0.420", "F 1.983 -1.056 2.343", "O 0.168 -1.288 -0.724", "Si 0.239 -2.581 -1.790", "O -2.069 0.950 1.177", "O -0.541 3.265 0.995", "O -0.364 -1.135 1.675", "O -1.322 0.511 -1.358", "O 0.551 2.384 -1.337", "H 1.394 0.784 -0.386", "H 2.493 -2.896 1.053", "H -0.162 -3.845 -1.137", "H 1.572 -2.702 -2.415", "H -0.754 -2.243 -2.839", "H -2.937 0.847 1.597", "H -1.795 0.734 -0.513", "H 0.084 3.302 1.735", "H -1.099 2.472 1.170", "H -1.529 0.166 1.447", "H -0.261 -1.126 2.639", "H -0.686 1.270 -1.498", "H -0.562 -0.435 -1.025", "H 0.669 3.072 -2.009", "H 0.231 2.842 -0.516"], "saddle 4": ["O -0.230 1.032 -2.072", "Si 0.881 -0.120 -1.683", "O 2.484 0.266 -1.710", "F 0.792 -0.905 -3.135", "O 1.058 0.992 0.186", "Si 2.499 1.437 0.916", "O 0.340 -1.496 1.931", "O 0.392 -1.393 -0.771", "O -1.085 0.855 1.671", "O -3.178 0.296 0.103", "O -2.292 -1.994 -1.096", "H -0.363 1.734 -1.420", "H 2.984 -0.065 -2.470", "H 2.132 1.984 2.245", "H 3.385 0.267 1.094", "H 3.168 2.484 0.116", "H -0.166 -2.273 2.211", "H -0.260 -0.730 2.067", "H 0.442 -1.382 0.221", "H 0.227 1.008 0.758", "H -1.897 0.706 1.109", "H -1.294 1.576 2.284", "H -2.907 -0.542 -0.352", "H -3.288 0.945 -0.609", "H -2.508 -2.798 -0.600", "H -1.318 -1.882 -0.996"], "the products' complex": ["O -0.730 1.610 -1.909", "Si 0.579 0.712 -2.255", "O 1.919 1.171 -1.465", "F 0.858 0.978 -3.814", "O 1.405 1.549 1.144", "Si 2.142 0.823 2.441", "O -1.645 -1.192 0.966", "O 0.289 -0.885 -2.120", "O -1.225 1.456 0.756", "O -2.362 -1.673 -1.610", "O 0.898 -1.961 0.211", "H -1.026 1.622 -0.963", "H 1.832 1.333 -0.488", "H 1.258 -0.213 3.028", "H 3.397 0.213 1.945", "H 2.466 1.829 3.484", "H -2.047 -1.410 0.085", "H -2.210 -1.606 1.636", "H 0.593 -1.346 -1.280", "H 0.409 1.585 1.114", "H -1.860 2.017 1.227", "H -1.482 0.513 0.936", "H -1.484 -1.383 -1.943", "H -2.992 -1.031 -1.972", "H 0.026 -1.783 0.638", "H 0.991 -2.926 0.207"], "saddle 5": ["O 1.797 0.563 0.982", "Si 1.022 -0.840 1.335", "O 1.725 -2.229 0.842", "F 1.290 -0.853 2.947", "O 0.702 -0.743 -1.032", "Si 0.880 -2.073 -2.015", "O -2.719 -1.023 -0.537", "O 0.647 2.972 1.839", "O -0.622 -0.809 1.294", "O -1.161 0.934 -1.754", "O -1.268 3.133 -0.123", "H 1.900 0.739 0.033", "H 2.114 -2.797 1.526", "H 0.379 -1.709 -3.364", "H 0.097 -3.226 -1.511", "H 2.312 -2.433 -2.100", "H -1.967 -1.063 0.094", "H -1.885 0.351 -1.431", "H 1.098 2.127 1.624", "H 0.261 2.833 2.718", "H -2.667 -1.849 -1.041", "H -1.061 -0.769 2.159", "H -1.189 1.735 -1.172", "H 0.019 -0.049 -1.312", "H -1.117 3.967 -0.592", "H -0.584 3.110 0.592"]}, "run_times": ["search by a learned potential (OrbMol-v2) plus a model of solvation (26 atoms): 685 s on 32 vCPUs (Intel Xeon).", "convergence of saddles, with the descents to their ends, by B3LYP-D4 in C-PCM water, in PySCF, 6 runs (26 atoms): 400 to 769 s each on 8 vCPUs (AMD EPYC).", "relaxation of the lowest candidates by B3LYP-D4 in C-PCM water, in PySCF, 7 runs (26 atoms): 90 to 373 s each on 8 vCPUs (AMD EPYC).", "vibrations by B3LYP-D4 in C-PCM water, in PySCF, 10 runs (26 atoms): 624 to 996 s each on 16 vCPUs (AMD EPYC, Intel Xeon).", "def2-TZVPD single points in PySCF, in four functionals in SMD water, and in ωB97M-V also in C-PCM and a vacuum, 16 runs (3 to 26 atoms): 18 to 1,083 s each on 4 vCPUs (AMD EPYC, Intel Xeon).", "search by a learned potential (OrbMol-v2) plus a model of solvation, 2 runs (11 to 15 atoms): 97 to 538 s each on 16 vCPUs (AMD EPYC).", "relaxation of the lowest candidates by B3LYP-D4 in C-PCM water, in PySCF, 5 runs (3 to 15 atoms): 17 to 236 s each on 4 vCPUs (AMD EPYC).", "vibrations by B3LYP-D4 in C-PCM water, in PySCF, 5 runs (3 to 15 atoms): 7 to 245 s each on 4 vCPUs (AMD EPYC).", "search by a learned potential (OrbMol-v2) plus a model of solvation, 3 runs (3 to 8 atoms): 10 to 142 s each on 4 vCPUs (AMD EPYC)."]}